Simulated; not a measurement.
{"formula": "KLi2YI6", "space_group": "R3", "property": "orbital make-up of the electronic states", "method": {"name": "r²SCAN+rVV10, with Löwdin's projections of the states", "program": "our DFT code", "known_error": "In our tests on 61 crystals, our DFT code and VASP agreed within 0.05 eV on a centre and 1 point on a share nine times in ten, but another choice of orbitals often changes a share by 10 to 60% of itself, and typically moves a centre by 0.1 eV, or by 0.3 for an early metal's d and 0.7 for a metal's p."}, "notes": ["Our DFT code projects the states on free atoms' orbitals, made orthogonal by Löwdin's method, and our own script averages over energy, so counts and shares are approximate.", "A shell's centre is the mean energy of the middle 80% of its filled states, over all its element's atoms, and its marks are the means around their 10% and 90% points. Its count includes its share of the bonds, so a formally empty shell has one too.", "Energies are from the valence-band top, and states are counted down to −17 eV. A shell may have gaps between its marks, so its centre is a mean and needn't be a level. Weight in a distant band can pull a mark far out, and the centre too.", "The shares of the highest filled and the lowest empty state are means over any states that are degenerate with them. Those within 0.3 eV can differ, since a flatter band nearby can outweigh that state.", "The rest of the states lies in shells that aren't named, such as most elements' outer s, or in no orbital, as between the atoms. Most metals' empty p shells aren't projected on, so their neighbours' counts and shares take in part of that weight.", "The d shell of Y is wide enough to take in part of the neighbours' states, so its weight in the filled states can be too high.", "These states are calculated without spin–orbit coupling, which would split I 5p.", "The remaining notes are on the crystal's structure and ground state.", "The gap of a halide in r²SCAN+rVV10 is typically 25 to 35% too narrow, by our tests.", "With spin–orbit coupling a gap in r²SCAN+rVV10 is usually too narrow, so it needn't be nearer the real one than the gap without."], "structure": {"cell": {"a": 7.743, "c": 21.259}, "sites": [["K", "3a", 0, 0, 0], ["Li", "3a", 0, 0, 0.193], ["Li", "3a", 0, 0, 0.7002], ["Y", "3a", 0, 0, 0.5145], ["I", "9b", 0.0041, 0.3283, 0.7768], ["I", "9b", 0.0655, 0.7278, 0.2715]], "relaxed_in": "r²SCAN+rVV10", "starting_structure": "a calculated one from the Alexandria database"}, "values": {"filled_shells": {"K 3p": {"electrons_per_atom": 6.0, "centre_eV": -12.55, "lower_mark_eV": -12.6, "upper_mark_eV": -12.3}, "Y 4d": {"electrons_per_atom": 1.7, "centre_eV": null, "lower_mark_eV": null, "upper_mark_eV": -0.7}, "I 5p": {"electrons_per_atom": 5.5, "centre_eV": -1.19, "lower_mark_eV": -2.4, "upper_mark_eV": -0.2}}, "shares_within_0.3_eV_of_the_valence_band_top_percent": {"I 5p": 98, "Y 4d": 1, "the rest": 1}, "shares_within_0.3_eV_of_the_conduction_band_bottom_percent": {"Y 4d": 82, "I 5p": 9, "the rest": 8}, "shares_of_the_highest_filled_state_percent": {"I 5p": 99, "the rest": 1}, "shares_of_the_lowest_empty_state_percent": {"Y 4d": 82, "I 5p": 7, "the rest": 11}}, "ground_state": {"method": "r²SCAN+rVV10", "program": "our DFT code", "energy_above_hull_meV_per_atom": 34, "magnetic_order": "none"}, "notes_on_the_results": {"notes": ["Part of Y 4d lies far down, among the s bands, which pull its lower mark down to −9.6 eV, and can pull its centre too, which comes out at −2.28 eV, so neither is given as a value.", "The highest energy at which K 3p holds most of the states is −12.52 eV, and the next band begins 0.70 eV above that."]}, "run_times": {"this_property": ["Our DFT code, r²SCAN+rVV10 single point with density of states (10 atoms, 4×4×4 k-mesh, 9×9×9 k-mesh for the density of states): 60 s on 16 vCPUs (Intel Xeon)."]}}